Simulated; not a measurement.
{"formula": "AgMgVO4", "space_group": "Pnma", "property": "electronic permittivity and Born charges", "method": {"name": "HSE06 perturbation theory, with the ions held, on the structure from r²SCAN", "program": "dft", "known_error": "In our tests of HSE06 on 19 crystals without moments, the electronic permittivity was typically 2% from the measured one, and at worst 35% too low."}, "notes": ["The indices and the reflectance, at normal incidence, hold well below the gap and above the vibrations, and the polarisability is by Clausius and Mossotti's relation. A single permittivity is a mean over directions, and the single index and the reflectance follow from the mean electronic permittivity. The principal indices are listed lowest first, and the birefringence is their spread.", "Tensors have x along a and y in the plane of a and b, and a Born tensor is that of the atom at its site's listed position, with a row for each direction of the field. An element's sites are numbered in the structure's order.", "The structure's stability wasn't tested in HSE06.", "The remaining notes are on the crystal's structure and ground state.", "r²SCAN puts Cu's and Ag's filled d levels too high, so such a compound's gap is typically 0.8 to 1.5 eV too narrow, and can close."], "values": {"electronic_permittivity": 4.01, "refractive_index": 2.0, "principal_refractive_indices": [1.955, 1.999, 2.05], "birefringence": 0.095, "reflectance_below_the_gap": 0.111, "electronic_polarisability_Å3_per_formula_unit": 10.0, "electronic_permittivity_tensor": [[3.82, 0, 0], [0, 4.2, 0], [0, 0, 4.0]], "born_charges_e": [{"site": "Ag", "mean": 1.22, "tensor": [[1.07, 0, 0.02], [0, 1.32, 0], [0.23, 0, 1.27]]}, {"site": "Mg", "mean": 2.6, "tensor": [[2.75, 0.43, -0.02], [-0.28, 2.28, 0.48], [0.07, -0.49, 2.78]]}, {"site": "V", "mean": 3.94, "tensor": [[3.77, 0, -0.17], [0, 4.09, 0], [-0.25, 0, 3.94]]}, {"site": "O1", "mean": -1.99, "tensor": [[-3.18, 0, 0.25], [0, -1.21, 0], [0.21, 0, -1.57]]}, {"site": "O2", "mean": -2.02, "tensor": [[-1.66, 0, 0.54], [0, -1.16, 0], [0.56, 0, -3.25]]}, {"site": "O3", "mean": -1.87, "tensor": [[-1.37, -0.41, 0.35], [-0.74, -2.66, 1.01], [0.36, 0.72, -1.59]]}]}, "structure": {"cell": {"a": 9.408, "b": 6.705, "c": 5.315}, "sites": [["Ag", "4c", 0.1507, 0.25, 0.4973], ["Mg", "4a", 0, 0, 0], ["V", "4c", 0.3218, 0.25, 0.023], ["O", "4c", 0.1348, 0.25, 0.0584], ["O", "4c", 0.3841, 0.25, 0.7141], ["O", "8d", 0.1144, 0.5516, 0.6833]], "relaxed_in": "r²SCAN", "starting_structure": "a calculated one from the Materials Project"}, "ground_state": {"method": "r²SCAN", "program": "dft", "energy_above_hull_meV_per_atom": 11, "magnetic_order": "none"}, "run_times": {"this_property": ["HSE06 single point (28 atoms, 18 k-points): 36 s on 16 vCPUs (AMD EPYC).", "HSE06 DFPT permittivity and Born charges with their ground state (28 atoms, 18 k-points): 9.8 min on 32 vCPUs (AMD EPYC).", "Together these used 5.4 vCPU-hours."]}}